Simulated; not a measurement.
{"formula": "NaYCoWO6", "space_group": "P2_1", "property": "relaxed structure and formation energy", "method": {"name": "r²SCAN+U (U = 2.3 eV on Co and 3 eV on W)", "program": "dft", "known_error": "On oxides and halides with a U in our tests, it missed measured formation enthalpies by 0.03 eV per atom and volumes by 1% on average. Its competing phases and elements may have used any of our builds. Put on one zero, their energies agreed within 0.13 meV per atom in nine of ten, but about one magnetic run in fifty ended in another state."}, "notes": ["A learned potential took the relaxation's first steps, and DFT finished it. No distortion of lower symmetry was looked for, except any that an order of spins or orbitals brings, so the crystal may be unstable against one.", "The values with spin–orbit coupling rest on a further run, with no atom moved and the spins started along c. All the others leave it out.", "The hull is built from a list of measured and predicted phases of these elements, in the same method. Most of those were relaxed by a learned potential and then loosely by DFT, which in a few left the potential's cell as it was.", "The energies of the metals with a U, and of O₂, F₂ and Cl₂, each have a shift that is fitted to measured formation enthalpies.", "A label such as O1 counts that element's sites, in the structure's order.", "Our list of phases has no other structure of this formula, so none was compared.", "Its gap is called direct or indirect in the zone of the magnetic cell, which is twice as large as the crystal's primitive cell and folds its bands.", "The formation energy isn't corrected for spin–orbit coupling.", "In our tests on oxides, the gap in r²SCAN with a U missed measured ones by 0.5 eV on average, and was about as often too wide as too narrow.", "r²SCAN+U can choose the wrong magnetic order, or give one to a crystal that really has none."], "caution": "Some of these results are doubtful; see the notes after them.", "structure": {"cell": {"a": 5.344, "b": 5.535, "c": 7.78, "beta": 90.23}, "sites": [["Na", "2a", 0.2461, 0, 0.0012], ["Y", "2a", 0.2656, 0.105, 0.5007], ["Co", "2a", 0.2496, 0.5453, 0.7508], ["W", "2a", 0.2393, 0.5398, 0.235], ["O", "2a", 0.0542, 0.2174, 0.7796], ["O", "2a", 0.0787, 0.2407, 0.214], ["O", "2a", 0.1418, 0.5025, 0.4945], ["O", "2a", 0.3312, 0.5733, 0.0118], ["O", "2a", 0.4364, 0.8172, 0.3166], ["O", "2a", 0.4668, 0.846, 0.6861]], "relaxed_in": "r²SCAN+U (U = 2.3 eV on Co and 3 eV on W)", "before_relaxation": {"source": "a calculated one from the Open Quantum Materials Database", "space_group": "P2_1", "cell": {"a": 5.338, "b": 5.519, "c": 7.78, "beta": 90.26}, "sites": [["Na", "2a", 0.2492, 0, 0.0013], ["Y", "2a", 0.2651, 0.0982, 0.5001], ["Co", "2a", 0.2497, 0.5442, 0.7529], ["W", "2a", 0.2379, 0.5361, 0.2355], ["O", "2a", 0.0585, 0.2155, 0.7794], ["O", "2a", 0.0766, 0.2329, 0.2142], ["O", "2a", 0.1433, 0.5002, 0.495], ["O", "2a", 0.3295, 0.5678, 0.0092], ["O", "2a", 0.4387, 0.8143, 0.3147], ["O", "2a", 0.4643, 0.8389, 0.6862]]}}, "values": {"formation_energy_eV_per_atom": -2.54, "energy_above_hull_meV_per_atom": 1, "band_gap_eV": 2.91, "gap_is_direct": false, "least_direct_gap_eV": 2.95, "density_g_per_cm3": 6.5, "volume_Å3_per_atom": 11.51, "magnetic_order": "antiferromagnetic", "kind_of_order_is_decided_in_this_method": true, "net_moment_μB_per_formula_unit": 0.0, "band_gap_with_spin_orbit_eV": 2.85, "dimensions_of_bonding": 3, "is_polar": true, "nearest_neighbours_Å": {"W–O": 1.82, "Co–O": 2.08, "Y–O": 2.25, "Na–O": 2.3}, "neighbours": {"Na": "8 O (4 at 2.30 to 2.41 and 4 at 2.80 to 2.85 Å) [2 more O at 3.11 to 3.21 Å]", "Y": "8 O at 2.25 to 2.55 Å [1 more O at 3.22 Å]", "Co": "6 O at 2.08 to 2.17 Å [CoO₆ octahedron, angles 82 to 97°]", "W": "6 O at 1.82 to 2.10 Å [WO₆ octahedron, uneven bonds, angles 81 to 98°]", "O1 and O2": "1 W at 1.85 to 1.87 Å, 1 Co at 2.08 to 2.11 Å, 2 Na (1 at 2.31 to 2.34 and 1 at 2.80 to 2.82 Å) and 1 Y at 2.53 to 2.55 Å", "O3": "1 Co at 2.09 Å, 1 W at 2.10 Å and 2 Y at 2.25 and 2.30 Å", "O4": "1 W at 1.82 Å, 1 Co at 2.08 Å and 2 Na at 2.30 and 2.41 Å", "O5 and O6": "1 W at 1.97 to 2.00 Å, 1 Co at 2.09 to 2.17 Å, 2 Y at 2.30 to 2.44 Å and 1 Na at 2.84 to 2.85 Å"}, "shortest_distances_of_other_pairs_Å": {"Y–Co": 3.12, "Na–W": 3.13, "Y–W": 3.18, "Na–Co": 3.18, "Y–Y": 3.73, "Co–W": 3.77, "Na–Na": 3.82, "Na–Y": 3.93}, "lowest_mixture_of_other_formulas": [{"formula": "Y2WO6", "space_group": "P2/c", "share_of_atoms": 0.45, "formation_energy_eV_per_atom": -3.321, "structure_is_from": "the Materials Project"}, {"formula": "Na2WO4", "space_group": "Fd-3m", "share_of_atoms": 0.35, "formation_energy_eV_per_atom": -2.284, "structure_is_from": "the Materials Project"}, {"formula": "CoO", "space_group": "P6_3mc", "share_of_atoms": 0.2, "formation_energy_eV_per_atom": -1.233, "structure_is_from": "the Materials Project"}], "energy_above_that_mixture_meV_per_atom": 1}, "notes_on_the_results": {"notes": ["Through its 8 O, Na shares faces with 1 Co and 1 W, edges with 2 Na, 2 Y, 2 Co and 2 W, and corners with 2 Na, 4 Y, 1 Co and 1 W. Through its 8 O, Y shares faces with 1 Co and 1 W, edges with 2 Na, 2 Y, 2 Co and 2 W, and corners with 4 Na, 2 Y, 1 Co and 1 W. Through its 6 O, Co shares faces with 1 Na and 1 Y, edges with 2 Na and 2 Y, and corners with 1 Na, 1 Y and 6 W. Through its 6 O, W shares faces with 1 Na and 1 Y, edges with 2 Na and 2 Y, and corners with 1 Na, 1 Y and 6 Co.", "The formation energy is relative to bcc Na, hcp Y (ferromagnetic in r²SCAN, unlike the real metal; the moments lower that metal by about 40 meV per Y atom), Co's fitted energy, W's fitted energy and O₂'s fitted energy.", "The CoO in the mixture lies 4 meV per atom below its usual form, which is in space group Fm-3m (COD 1533087).", "Occupations of the d shells' natural orbitals, out of 1 for each spin, with U = 2.3 eV on Co and 3 eV on W: Co, majority 1.00 × 2, 0.99 × 3 and minority 0.99 × 2, 0.12, 0.11, 0.04; W, 0.40 × 2, 0.35, 0.34, 0.33 in both spins.", "The electrons with a U may settle in several states, and this is the lowest that a search found in this cell."]}, "run_times": {"relaxation_and_ground_state": ["The learned potential PET-OMat, first guess at the structure, which DFT may not use (20 atoms): 12 s on 4 vCPUs (AMD EPYC).", "r²SCAN+U single point, 10 runs: from 15 s (20 atoms, 36 k-points, light settings) to 57 s (40 atoms, 12 k-points, spin-polarised, light settings) on 4 vCPUs (AMD EPYC), summing to 6.5 min.", "r²SCAN+U single point, 12 runs (spin-polarised): from 15 s (20 atoms, 36 k-points, light settings) to 1.8 min (40 atoms, 96 k-points) on 16 vCPUs (AMD EPYC), summing to 7.5 min.", "r²SCAN+U search for the lowest filling of the orbitals, 2 runs (spin-polarised, light settings): 53 s (40 atoms, 9 k-points) and 9.2 min (20 atoms, 12 k-points) on 4 vCPUs (AMD EPYC).", "r²SCAN+U relaxation (20 atoms, 36 k-points, spin-polarised, 7 steps): 33 s on 16 vCPUs (AMD EPYC).", "r²SCAN+U single point with band energies, 3 runs (40 atoms, spin-polarised): from 34 s (18 k-points, bands at 12 k-points) to 3.4 min (96 k-points, bands at 72 k-points) on 16 vCPUs (AMD EPYC), summing to 5.7 min.", "r²SCAN+U+SOC single point with band energies (40 atoms, 18 k-points, bands at 12 k-points): 6.4 min on 16 vCPUs (AMD EPYC).", "Together these used 6.5 vCPU-hours."]}}